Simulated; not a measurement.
{"formula": "BaSrSb3", "space_group": "Pnna", "property": "plasma frequency and Fermi velocity", "method": {"name": "r²SCAN+rVV10", "program": "The DFT code and BoltzTraP2 26.3.1", "known_error": "In our tests on 28 metals, its plasma frequencies missed the measured ones by 13% in the median and were mostly too high, most of all in the magnets Fe and FeSn, at 1.7 and 2.6 times the measured."}, "notes": ["BoltzTraP2 interpolated the bands from 403 irreducible k-points. The sums over the Fermi surface are at 300 K, without spin–orbit coupling. The plasma frequency is Drude's, unscreened. All electrons are taken to have one mean free path λ, which isn't calculated. Correlations that make electrons heavier are left out."], "values": {"plasma_frequency_eV": 2.62, "rms_fermi_velocity_1e5_m_per_s": 5.54, "resistivity_times_mean_free_path_1e-16_ohm_m2": 40.7, "lowest_plasma_frequency_eV": 1.59, "highest_plasma_frequency_eV": 3.02, "resistivity_times_mean_free_path_along_best_axis_1e-16_ohm_m2": 30.8, "resistivity_times_mean_free_path_along_worst_axis_1e-16_ohm_m2": 105}, "structure": {"cell": {"a": 15.298, "b": 6.782, "c": 6.686}, "sites": [["Ba", "4c", 0.25, 0, 0.0343], ["Sr", "4d", 0.5, 0.25, 0.25], ["Sb", "4d", 0.0711, 0.25, 0.25], ["Sb", "8e", 0.156, 0.5404, 0.9492]], "relaxed_in": "r²SCAN+rVV10", "starting_structure": "a calculated one from the Alexandria database"}, "ground_state": {"method": "r²SCAN+rVV10", "program": "dft", "energy_above_hull_meV_per_atom": 38, "magnetic_order": "none"}, "notes_on_the_results": {"notes": ["The plasma frequency is 3.02 eV along c, 3.00 along b and 1.59 along a, with a root mean square of 2.62. On their own k-mesh, these sums have 0.30 states per eV and atom at the Fermi level.", "The resistivity times λ is 30.8 × 10⁻¹⁶ Ω m² along c, 31.5 along b and 105 along a, with a harmonic mean of 40.7."]}, "run_times": {"this_property": ["r²SCAN+rVV10 single point with band energies, 7 runs (20 atoms, 64 k-points): from 26 s (bands at 27 k-points) to 3.9 min (bands at 403 k-points) on 16 vCPUs (Intel Xeon), summing to 12 min.", "BoltzTraP2, band interpolation and Boltzmann transport, 4 runs (20 atoms): from 2 s (5 bands, 27 irreducible k-points) to 4 s (6 bands, 403 irreducible k-points) on 4 vCPUs (AMD EPYC), summing to 10 s.", "Together these used 3.3 vCPU-hours."]}}